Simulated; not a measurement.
{"formula": "MgSnN2", "space_group": "I-42d", "property": "second-order optical susceptibility", "method": {"name": "r²SCAN perturbation theory to third order, for the electrons at low frequency with the ions held", "program": "The DFT code, with our own scripts for the figures over directions", "known_error": "In our tests on CdTe, ZnGeP₂, GaAs and ZnO, whose gaps in r²SCAN are under 1.5 eV, the largest entries were 1.2, 1.2, 1.35 and 3.2 times those measured with infrared light (ZnO's by Zu et al., arXiv:2304.14532), and a smaller entry was far rougher."}, "notes": ["The response has local fields but no excitons, and keeps r²SCAN's own gap, which is about 1.5 eV on its k-mesh, though a mesh can miss the band edges.", "d is half of χ⁽²⁾, in Voigt's notation with x, y and z along a, b and c. Symmetry, and Kleinman's at low frequency, gives the entries that aren't listed, and all change sign in the inverted crystal.", "A powder's d is Kurtz and Perry's root mean square over orientations, which ignores phase matching. The largest d is a size, without its sign.", "A direction in square brackets is a lattice vector's.", "The values leave out spin–orbit coupling.", "The remaining notes are on the crystal's structure and ground state.", "The gap in r²SCAN is typically 20 to 30% too narrow, by our tests."], "values": {"powder_d_pm_per_V": 5.1, "largest_d_with_pump_and_harmonic_polarised_alike_pm_per_V": 6.97, "light_polarised_for_that_d": "along [221]", "d_pm_per_V": {"d14": 6.04}, "refractive_indices_for_light_polarised": {"across c": 2.35, "along c": 2.43}, "miller_ratio_pm_per_V": 0.051}, "structure": {"cell": {"a": 4.83, "c": 9.564}, "sites": [["Mg", "4a", 0, 0, 0], ["Sn", "4b", 0, 0, 0.5], ["N", "8d", 0.254, 0.25, 0.125]], "relaxed_in": "r²SCAN", "starting_structure": "a calculated one from the Open Quantum Materials Database"}, "ground_state": {"method": "r²SCAN", "program": "dft", "energy_above_hull_meV_per_atom": 21, "magnetic_order": "none"}, "notes_on_the_results": {"notes": ["Miller's ratio is the powder's d over the cube of the mean linear susceptibility. The run bounds its own numerical error at 0.01 pm/V in an entry of d.", "The remaining notes are on the crystal's structure and ground state.", "The crystal lies 21 meV per atom above another structure of this formula, one from the Materials Project in space group Pna2_1."]}, "run_times": {"this_property": ["r²SCAN DFPT Raman tensors and χ⁽²⁾ with their ground state (8 atoms, 5×5×5 k-mesh, 9×9×9 k-mesh for the density and further k-points of its own for the field's response): 85 s on 16 vCPUs (AMD EPYC)."]}}